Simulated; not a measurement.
{"formula": "Ba3Cu17AgP6", "space_group": "C2/m", "property": "relaxed structure and formation energy", "method": {"name": "r²SCAN", "program": "dft", "known_error": "On compounds other than oxides and halides in our tests, it missed measured formation enthalpies by 0.06 eV per atom and volumes by 1.6% on average. Its competing phases and elements may have used any of our builds. Put on one zero, their energies agreed within 0.13 meV per atom in nine of ten, but about one magnetic run in fifty ended in another state."}, "notes": ["A learned potential took the relaxation's first steps, and DFT finished it. No distortion of lower symmetry was looked for, except any that an order of spins or orbitals brings, so the crystal may be unstable against one.", "The hull is built from a list of measured and predicted phases of these elements, in the same method. Most of those were relaxed by a learned potential and then loosely by DFT, which in a few left the potential's cell as it was.", "In our tests the cohesive energies of 22 transition metals missed by 0.4 eV per atom on average, and a compound carries its elements' errors in proportion.", "The states at the Fermi level are averaged over about 0.1 eV.", "A label such as Ba1 counts that element's sites, in the structure's order.", "The formation energy is relative to bcc Ba, fcc Cu, fcc Ag and black P (measured enthalpies usually start from red P or else from white P, which lies higher).", "Our list of phases has no other structure of this formula, so none was compared.", "The relaxed crystal is itself among the listed phases, one from the Materials Project."], "values": {"formation_energy_eV_per_atom": -0.38, "energy_above_hull_meV_per_atom": 2, "cohesive_energy_eV_per_atom": 3.92, "band_gap_eV": 0.0, "states_at_fermi_level_per_eV_per_atom": 0.24, "unenhanced_sommerfeld_coefficient_mJ_per_K2_per_mol_of_atoms": 0.56, "density_g_per_cm3": 6.74, "volume_Å3_per_atom": 16.29, "magnetic_order": "none", "dimensions_of_bonding": 3, "is_polar": false, "nearest_neighbours_Å": {"Cu–P": 2.28, "Cu–Cu": 2.47, "Cu–Ag": 2.66, "Ba–P": 3.36}, "neighbours": {"Ba1 and Ba2": "8 P at 3.36 to 3.54 Å and 8 Cu at 3.45 to 3.56 Å [BaP₈ cube]", "Cu1": "2 P at 2.45 Å, 8 Cu at 2.55 Å and 2 Ag at 2.89 Å", "Cu2": "11 Cu at 2.47 to 2.89 Å", "Cu3": "2 P at 2.53 Å, 11 Cu at 2.53 to 2.89 Å and 1 Ag at 2.97 Å", "Cu4 and Cu5": "2 P at 2.29 to 2.30 Å, 5 Cu at 2.47 to 2.80 Å and 1 Ag at 2.66 to 2.68 Å", "Cu6": "2 P at 2.28 and 2.29 Å and 8 Cu at 2.48 to 2.92 Å", "Ag": "12 Cu at 2.66 to 2.97 Å [distorted cuboctahedron]", "P1, P2 and P3": "5 Cu at 2.28 to 2.53 Å and 4 Ba at 3.36 to 3.54 Å"}, "lowest_mixture_of_other_formulas": [{"formula": "BaCu4P2", "space_group": "Cmmm", "share_of_atoms": 0.778, "formation_energy_eV_per_atom": -0.491, "structure_is_from": "OQMD"}, {"formula": "Cu", "share_of_atoms": 0.185}, {"formula": "Ag", "share_of_atoms": 0.037}], "energy_above_that_mixture_meV_per_atom": 2}, "structure": {"cell": {"a": 17.465, "b": 5.783, "c": 10.473, "beta": 123.75}, "sites": [["Ba", "2a", 0, 0, 0], ["Ba", "4i", 0.3373, 0, 0.0128], ["Cu", "2c", 0, 0, 0.5], ["Cu", "4i", 0.1749, 0, 0.4975], ["Cu", "4i", 0.33, 0, 0.4996], ["Cu", "8j", 0.0346, 0.2324, 0.3312], ["Cu", "8j", 0.1482, 0.2302, 0.6694], ["Cu", "8j", 0.1919, 0.2529, 0.3228], ["Ag", "2d", 0, 0.5, 0.5], ["P", "4i", 0.0938, 0, 0.7813], ["P", "4i", 0.237, 0, 0.2089], ["P", "4i", 0.4308, 0, 0.79]], "relaxed_in": "r²SCAN", "before_relaxation": {"source": "a calculated one from the Materials Project", "space_group": "C2/m", "cell": {"a": 17.39, "b": 5.845, "c": 10.447, "beta": 123.7}, "sites": [["Ba", "2a", 0, 0, 0], ["Ba", "4i", 0.3373, 0, 0.0124], ["Cu", "2c", 0, 0, 0.5], ["Cu", "4i", 0.1744, 0, 0.4977], ["Cu", "4i", 0.3307, 0, 0.4996], ["Cu", "8j", 0.0343, 0.2322, 0.3317], ["Cu", "8j", 0.148, 0.2293, 0.6692], ["Cu", "8j", 0.1922, 0.2522, 0.3245], ["Ag", "2d", 0, 0.5, 0.5], ["P", "4i", 0.0939, 0, 0.7815], ["P", "4i", 0.2379, 0, 0.2116], ["P", "4i", 0.4299, 0, 0.7874]]}}, "notes_on_the_results": {"notes": ["Through its 8 P, each Ba shares faces with 4 Ba, and edges with 4 Ba. That count leaves out Cu and Ag.", "No lower state came from starting with parallel spins."]}, "run_times": {"relaxation_and_ground_state": ["The learned potential PET-MAD, first guess at the structure, which DFT may not use (27 atoms): 10 s on 4 vCPUs (AMD EPYC).", "r²SCAN single point, 5 runs (27 atoms): from 22 s (24 k-points, spin-polarised) to 48 s (225 k-points) on 16 vCPUs (Intel Xeon), summing to 2.5 min.", "r²SCAN relaxation, 2 runs (27 atoms): 30 s (108 k-points, 5 steps) and 66 s (225 k-points, 4 steps) on 16 vCPUs (Intel Xeon).", "r²SCAN single point with band energies (27 atoms, 120 k-points, bands at 168 k-points): 61 s on 16 vCPUs (Intel Xeon).", "Together these used 83 vCPU-minutes."]}}